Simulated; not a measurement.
{"material": "amorphous SiO₂/largely crystalline HfO₂ with an oxide layer of 75% Ga and 25% Sn", "family": "dipole layers between amorphous silica and largely crystalline hafnia", "design": {"dopant": "Ga", "codopant": "Sn", "share": 25}, "added_cations_1e14_per_cm2": {"Ga": 5.44, "Sn": 1.81}, "method": "Learned potentials made this structure. NEP89 quenched the two films, and PET-MAD relaxed them, and then, with every mass set to 25 u, melted the middle of the stack at 5000 K, held it at 3200 K for 4.5 ps, cooled it to 1400 K in 9 ps and then to 100 K, and relaxed it. r²SCAN at 500 eV (PAW, Γ point, dipole correction) then relaxed it for up to 12 steps, towards 0.12 eV/Å. Atoms tagged 0 stayed where the potentials put them, and those tagged 2 moved as one body. The undoped stacks' and crystalline oxides' values were calculated beforehand in the DFT code, with the same PAW files. A threshold shift is the vacuum step of a blank, which is the same stack with a layer of HfO₂, less this stack's.", "check_against_measurements": "This method missed its check: for six elements, differences between mean shifts were 0.32 V off, where 0.25 was allowed and predicting no change gives 0.44. That supports a large change's direction, and not its size. The other quantities are unchecked. No measured shift was compared for Ga. No measured shift was compared for Sn.", "limits": "There is no silicon channel, gate metal or fixed charge, and the layer was put at the interface by hand. The potentials have no explicit long-range electrostatics. PET-MAD's energies favour large dipoles more than r²SCAN's do, so it probably exaggerates differences between layers. The slab's free faces can set its gap. The melt's height is fixed by an assumed volume for each oxide, which the added thickness mostly repeats.", "note": "This is one small glass. Its step scatters from glass to glass by 0.6 to 1.2 V, depending on the layer, so only the mean of many is a prediction. A state's shares are as the DFT code divides it among the atoms, and another division would give other shares.", "zero_of_the_shifts": "The blank only adds HfO₂ to HfO₂, which should shift nothing, yet its vacuum step lies 0.26 ± 0.05 V from that of the stack with no layer, for an unknown cause. So the zero of these shifts is unsure by about that much, and those from the blank were mostly more negative than the measured ones.", "threshold_shift_of_all_cells_V": {"mean": 0.078, "standard_error": 0.067, "cells": 119, "mean_from_the_stack_with_no_layer": 0.344}, "left_out_of_the_mean_because": "the gap was under 0.2 eV", "r2SCAN": {"vacuum_step_hafnia_less_silica_eV": -0.626, "slab_gap_eV": 0.041, "highest_filled_state_shares": {"O": 0.86, "Si": 0.0, "Hf": 0.05, "Sn": 0.09, "Ga": 0.0}, "lowest_empty_state_shares": {"O": 0.69, "Si": 0.01, "Hf": 0.02, "Sn": 0.27, "Ga": 0.01}, "threshold_shift_V": -0.477, "largest_force_left_eV_per_angstrom": 4.826, "dopants": {"Ga": {"effective_coordination_number": 3.94, "oxygen_bond_angstrom": 1.868, "share_of_its_oxygens_on_Si": 0.42, "share_of_its_oxygens_on_Hf": 0.53}, "Sn": {"effective_coordination_number": 3.71, "oxygen_bond_angstrom": 1.995, "share_of_its_oxygens_on_Si": 0.88, "share_of_its_oxygens_on_Hf": 0.0}}, "Si_O_Si_bridges": 40, "oxygens_on_one_Si": 16, "O_O_bonds": 0}, "structure_from_the_learned_potentials": {"cell_angstrom": [10.5, 10.5, 29.0], "elements": "O Si O Si O O Si Si O Si O Si O O O O Si O O O O Si Si O O O Si O O O O O Si O O O O Si O O O O Si O O Si Si Si O O O Si O O Si O O O O O O Si Si O O O O O Si Si Si Si O O O O O Hf O Hf O Hf O O O O Hf O O O Hf O O O Hf Hf O O O O O Hf O O O Hf O O O O O Hf Hf Hf Hf Hf Hf O O Hf O O O O Hf Hf O Hf O O Hf O Hf O O O O Hf Hf Hf O O O O O Sn Ga O Ga Ga O O O Ga O Sn O Ga O O Ga O O O O", "tags": "110001111000001110101000011001101010100010010100000011001001111111111100121211121111221212211211111221221222122112122122212212122222111122121211111111111111111111111", "positions_angstrom": [[4.293, 0.121, 13.127], [9.86, 4.355, 14.141], [5.775, 4.204, 5.677], [0.482, 7.724, 6.321], [7.397, 4.171, 7.687], [2.748, 3.499, 10.014], [8.336, 2.211, 10.629], [4.199, 3.21, 16.286], [1.811, 8.572, 16.371], [7.151, 4.893, 6.24], [1.87, 5.605, 8.556], [2.647, 4.184, 8.566], [4.549, 8.046, 6.578], [10.038, 4.964, 7.552], [6.982, 2.322, 9.736], [8.096, 7.911, 10.107], [5.126, 6.631, 10.128], [0.224, 9.252, 5.776], [1.171, 9.186, 13.638], [6.677, 8.81, 7.691], [8.014, 1.616, 12.092], [1.114, 0.074, 6.229], [10.056, 5.0, 5.921], [2.691, 8.866, 8.482], [0.391, 0.531, 7.597], [0.545, 3.498, 11.343], [2.074, 3.079, 11.424], [0.072, 7.45, 7.896], [1.223, 1.496, 5.448], [10.281, 5.778, 10.108], [6.944, 1.498, 14.523], [8.544, 4.627, 5.416], [2.94, 8.863, 10.086], [0.797, 4.043, 5.44], [2.283, 1.481, 11.763], [3.434, 2.932, 5.732], [6.711, 9.798, 10.262], [5.918, 7.465, 7.21], [4.088, 4.281, 7.831], [10.306, 6.548, 5.438], [4.634, 6.952, 15.722], [8.363, 1.619, 7.782], [0.286, 5.98, 8.577], [8.679, 3.793, 10.708], [2.669, 10.062, 6.282], [7.126, 8.529, 11.327], [9.507, 0.617, 8.404], [7.537, 9.067, 9.037], [5.611, 6.534, 8.502], [2.092, 7.518, 6.269], [8.942, 9.605, 8.509], [4.738, 3.371, 6.634], [2.873, 3.992, 12.518], [9.526, 1.298, 9.922], [7.131, 2.637, 8.172], [1.788, 3.089, 7.694], [9.623, 5.238, 12.731], [5.706, 2.26, 7.405], [6.842, 6.506, 6.272], [4.487, 5.245, 13.813], [3.744, 7.46, 10.26], [7.592, 2.501, 13.401], [5.397, 5.681, 15.14], [5.008, 5.095, 10.565], [4.764, 2.152, 11.525], [1.517, 8.85, 10.804], [6.197, 9.686, 15.444], [3.784, 10.189, 10.584], [3.866, 0.83, 11.754], [9.918, 4.666, 11.239], [1.808, 2.898, 6.056], [3.081, 8.616, 6.916], [5.392, 4.295, 16.044], [2.037, 8.977, 23.58], [2.79, 3.921, 15.862], [5.537, 8.975, 23.576], [8.91, 7.994, 19.732], [0.092, 6.806, 19.376], [3.787, 3.007, 17.86], [3.788, 2.577, 23.142], [1.803, 6.479, 14.911], [3.929, 1.641, 19.45], [7.251, 8.077, 17.656], [3.089, 5.8, 17.731], [3.79, 4.047, 21.751], [7.289, 4.046, 21.76], [8.395, 6.606, 16.215], [2.046, 6.534, 23.524], [3.862, 8.191, 17.927], [0.287, 4.05, 21.763], [7.287, 2.573, 23.146], [0.311, 10.392, 18.03], [5.582, 0.099, 19.9], [9.037, 6.533, 23.531], [3.798, 6.689, 19.427], [0.331, 1.45, 19.427], [2.09, 2.649, 19.67], [7.885, 2.564, 17.446], [2.129, 5.339, 19.952], [2.041, 3.726, 23.572], [7.291, 1.32, 21.56], [5.546, 9.352, 18.206], [3.796, 6.575, 21.565], [0.28, 1.324, 21.565], [9.916, 7.672, 17.505], [5.54, 5.164, 22.048], [0.285, 9.295, 21.766], [7.29, 6.573, 21.569], [0.331, 2.798, 17.862], [3.786, 9.295, 21.759], [9.035, 3.724, 23.58], [9.156, 4.004, 18.242], [1.985, 4.102, 18.215], [3.789, 7.826, 23.152], [2.181, 9.476, 18.184], [0.287, 7.828, 23.159], [9.037, 5.165, 22.055], [2.046, 0.164, 19.928], [5.538, 1.281, 23.512], [7.287, 7.825, 23.156], [3.786, 1.32, 21.56], [9.016, 0.159, 19.845], [7.289, 9.292, 21.761], [5.539, 6.531, 23.525], [8.968, 9.368, 18.131], [0.286, 2.577, 23.15], [9.48, 5.11, 15.525], [5.538, 10.409, 22.042], [0.289, 6.576, 21.574], [9.035, 8.976, 23.584], [2.036, 10.412, 22.048], [5.535, 3.723, 23.572], [7.22, 6.692, 19.421], [7.173, 0.191, 17.9], [7.618, 9.032, 12.76], [9.008, 5.383, 19.945], [2.035, 1.285, 23.516], [9.036, 10.413, 22.049], [7.294, 1.605, 19.444], [2.04, 5.166, 22.05], [9.049, 2.706, 19.768], [9.033, 1.282, 23.523], [0.279, 5.286, 18.06], [1.814, 7.915, 19.41], [4.475, 1.781, 15.628], [0.442, 10.041, 12.038], [7.717, 1.183, 16.26], [5.659, 2.621, 19.614], [5.219, 0.482, 14.612], [2.371, 4.797, 14.282], [6.915, 6.202, 14.966], [9.261, 7.921, 14.875], [5.993, 7.37, 11.316], [2.961, 7.059, 16.339], [6.66, 3.731, 13.007], [4.908, 4.045, 12.202], [0.844, 3.833, 14.096], [7.877, 9.249, 14.599], [5.604, 7.984, 19.657], [8.829, 10.283, 15.901], [0.676, 8.08, 14.937], [7.754, 5.487, 17.803], [3.862, 0.191, 17.988], [8.93, 3.018, 14.11], [5.49, 5.527, 19.868]]}, "structure_after_r2SCAN": {"cell_angstrom": [10.5, 10.5, 29.0], "elements": "O Si O Si O O Si Si O Si O Si O O O O Si O O O O Si Si O O O Si O O O O O Si O O O O Si O O O O Si O O Si Si Si O O O Si O O Si O O O O O O Si Si O O O O O Si Si Si Si O O O O O Hf O Hf O Hf O O O O Hf O O O Hf O O O Hf Hf O O O O O Hf O O O Hf O O O O O Hf Hf Hf Hf Hf Hf O O Hf O O O O Hf Hf O Hf O O Hf O Hf O O O O Hf Hf Hf O O O O O Sn Ga O Ga Ga O O O Ga O Sn O Ga O O Ga O O O O", "tags": "110001111000001110101000011001101010100010010100000011001001111111111100121211121111221212211211111221221222122112122122212212122222111122121211111111111111111111111", "positions_angstrom": [[4.323, 0.009, 13.073], [9.907, 4.231, 14.085], [5.775, 4.204, 5.677], [0.482, 7.724, 6.321], [7.397, 4.171, 7.687], [2.78, 3.426, 9.988], [8.424, 2.203, 10.551], [4.481, 3.445, 15.815], [2.35, 8.814, 15.893], [7.151, 4.893, 6.24], [1.87, 5.605, 8.556], [2.647, 4.184, 8.566], [4.549, 8.046, 6.578], [10.038, 4.964, 7.552], [7.02, 2.276, 9.742], [8.059, 7.899, 10.097], [5.098, 6.583, 10.091], [0.224, 9.252, 5.776], [0.908, 9.627, 13.886], [6.677, 8.81, 7.691], [8.282, 1.553, 12.017], [1.114, 0.074, 6.229], [10.056, 5.0, 5.921], [2.691, 8.866, 8.482], [0.391, 0.531, 7.597], [0.584, 3.459, 11.293], [2.112, 3.04, 11.396], [0.072, 7.45, 7.896], [1.223, 1.496, 5.448], [10.323, 5.805, 10.128], [7.056, 1.359, 14.322], [8.544, 4.627, 5.416], [2.945, 8.792, 10.065], [0.797, 4.043, 5.44], [2.24, 1.381, 11.76], [3.434, 2.932, 5.732], [6.662, 9.803, 10.213], [5.918, 7.465, 7.21], [4.088, 4.281, 7.831], [10.306, 6.548, 5.438], [4.94, 7.186, 15.131], [8.363, 1.619, 7.782], [0.286, 5.98, 8.577], [8.754, 3.781, 10.556], [2.669, 10.062, 6.282], [7.048, 8.53, 11.271], [9.507, 0.617, 8.404], [7.537, 9.067, 9.037], [5.611, 6.534, 8.502], [2.092, 7.518, 6.269], [8.942, 9.605, 8.509], [4.738, 3.371, 6.634], [2.928, 3.92, 12.493], [9.641, 1.269, 9.911], [7.131, 2.637, 8.172], [1.788, 3.089, 7.694], [9.626, 5.104, 12.7], [5.706, 2.26, 7.405], [6.842, 6.506, 6.272], [4.747, 5.44, 13.325], [3.67, 7.363, 10.248], [7.672, 2.41, 13.256], [5.651, 5.865, 14.603], [5.033, 5.022, 10.428], [4.72, 2.072, 11.422], [1.533, 8.824, 10.876], [6.238, 9.732, 15.416], [3.768, 10.123, 10.545], [3.908, 0.734, 11.723], [9.954, 4.635, 11.183], [1.808, 2.898, 6.056], [3.081, 8.616, 6.916], [5.661, 4.52, 15.557], [2.512, 9.138, 23.082], [3.018, 4.147, 15.574], [6.012, 9.136, 23.078], [9.473, 8.132, 19.066], [0.639, 6.944, 18.92], [4.253, 3.177, 17.396], [4.263, 2.739, 22.644], [1.876, 6.599, 14.646], [4.371, 1.799, 18.963], [7.742, 8.217, 17.083], [3.566, 6.006, 17.264], [4.265, 4.208, 21.253], [7.764, 4.207, 21.262], [8.554, 6.728, 15.8], [2.521, 6.695, 23.026], [4.321, 8.391, 17.476], [0.762, 4.211, 21.266], [7.762, 2.734, 22.649], [0.78, 10.582, 17.521], [6.007, 0.285, 19.378], [9.512, 6.694, 23.034], [4.255, 6.904, 18.942], [0.79, 1.66, 18.944], [2.541, 2.845, 19.209], [8.303, 2.764, 17.021], [2.539, 5.58, 19.456], [2.516, 3.887, 23.074], [7.766, 1.482, 21.062], [6.006, 9.542, 17.594], [4.271, 6.736, 21.068], [0.755, 1.485, 21.068], [10.453, 7.906, 16.689], [6.015, 5.326, 21.55], [0.76, 9.457, 21.268], [7.765, 6.735, 21.071], [0.787, 3.001, 17.384], [4.261, 9.456, 21.261], [9.51, 3.886, 23.082], [9.614, 4.232, 17.729], [2.425, 4.296, 17.769], [4.264, 7.988, 22.655], [2.677, 9.702, 17.706], [0.762, 7.99, 22.662], [9.512, 5.326, 21.558], [2.567, 0.368, 19.406], [6.014, 1.442, 23.014], [7.763, 7.987, 22.658], [4.261, 1.482, 21.062], [9.495, 0.322, 19.345], [7.765, 9.454, 21.264], [6.014, 6.692, 23.028], [9.466, 9.579, 17.598], [0.761, 2.738, 22.652], [9.634, 5.029, 15.457], [6.013, 10.57, 21.545], [0.764, 6.737, 21.076], [9.51, 9.138, 23.086], [2.511, 10.574, 21.551], [6.01, 3.884, 23.075], [7.688, 6.873, 18.98], [7.698, 0.354, 17.471], [7.504, 9.136, 12.662], [9.524, 5.565, 19.444], [2.511, 1.446, 23.019], [9.511, 10.574, 21.552], [7.806, 1.777, 18.993], [2.516, 5.327, 21.552], [9.533, 2.887, 19.265], [9.509, 1.444, 23.025], [0.755, 5.511, 17.531], [2.272, 8.133, 18.91], [4.586, 2.148, 14.894], [0.716, 10.212, 12.029], [8.21, 1.402, 15.866], [6.122, 2.771, 19.175], [5.271, 0.524, 14.533], [2.241, 4.87, 14.096], [7.201, 6.295, 14.457], [9.306, 7.966, 14.398], [5.926, 7.366, 11.264], [3.329, 7.22, 15.853], [6.777, 3.598, 12.736], [4.979, 3.968, 12.05], [0.881, 3.678, 14.016], [7.941, 9.33, 14.408], [6.116, 8.172, 19.127], [9.121, 10.372, 15.451], [0.634, 8.175, 15.14], [8.07, 5.627, 17.438], [4.352, 0.417, 17.391], [8.926, 2.917, 14.151], [5.942, 5.707, 19.377]]}, "run_times": ["melt and quench of 2 cells with the learned potential PET-MAD, 64 runs (165 atoms): 4,170 to 7,216 s each on 4 vCPUs (AMD EPYC).", "r²SCAN relaxation, 128 runs (165 atoms): 129 to 1,462 s each on 16 vCPUs (AMD EPYC, Intel Xeon).", "HSE06 single point, 4 runs (165 atoms): 573 to 1,313 s each on 16 vCPUs (AMD EPYC, Intel Xeon)."]}